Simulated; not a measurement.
{"material": "amorphous Zr₈₅Ta₉Si₆ oxide", "nominal_atomic_percent": {"O": 67.16, "Si": 1.97, "Ta": 2.96, "Zr": 27.91}, "how_its_cells_were_made": "The learned potential PET-MAD-S 1.6 cooled 6 melts of about 99 atoms (starting temperature 3800 to 4300 K) at 83 to 95 K/ps, with its pressure corrected to DFT's, to 45% of their starting temperature, and then to 300 K in a few ps. VASP, in r²SCAN+rVV10 without spin, then relaxed each glass's atoms and volume at 0 K. Springs kept the hot anions from pairing. So fast a quench leaves more disorder than a real glass has, and the composition may really crystallise or unmix.", "cells": 6, "density": {"method": "The volume that VASP's r²SCAN+rVV10 gave after the learned potential's quench.", "known_error": "It was 4% from the measured density (root mean square) in 45 oxide glasses and dense films.", "g_per_cm3": 5.66}, "thermal_conductivity": {"method": "Calculated by the harmonic theory of Allen and Feldman, in r²SCAN+rVV10 without spin, by our plane-wave PAW DFT code. That relaxed each cell's atoms again at its volume, to 0.003 eV/Å, and found its force constants by perturbation theory, at 500 eV and Γ. They were interpolated to 4×4×4 wavevectors, with the long-ranged forces of the Born charges. A mode's diffusivity sums its couplings to the others by the heat flux, and we gave that sum's delta function a Gaussian's standard deviation of 1.1 to 1.2 meV, which is four spacings of the lower half of the modes. The modes have Bose–Einstein statistics, and the structure is frozen at every temperature. Anharmonicity, the long free paths of sound waves, any electrons' heat and a film's interfaces are left out.", "known_error": "It usually reads low, and it failed its check on films. For about 55 bulk oxide glasses at room temperature, it gave a median 0.8 of the measured value, and 0.65 to 1.1 for eight in ten. About a quarter of those were measured as diffusivities, which we multiplied by our own heat capacities. For 19 oxide and nitride films the median was 0.8 too, but that range was 0.5 to 1.6, and it predicted the changes between one laboratory's films no better than assuming none. In–Zn and In–Ga–Zn oxides read 0.45 to 0.75, and no oxide of Hf or Zr could be checked. Other temperatures are nearly unchecked, and the cold values can be much lower still, as Si₃N₄'s was at 100 K.", "numerical_tests": "In tests on three to fourteen oxide cells each, other k-points, a higher cutoff or HSE06 moved the value at 300 K by under 2%. Twice the atoms moved Al₂O₃'s by 2%, and SiO₂'s by −1 ± 8%. VASP's force constants, with our own sum, agreed within 3% in two cells.", "at_300_k_w_per_m_k": 0.994, "its_standard_error_over_the_cells": 0.02, "by_cell_at_300_k_w_per_m_k": {"1": 1.01, "2": 0.923, "3": 1.06, "4": 1.03, "5": 0.933, "6": 1.01}, "thermal_diffusivity_at_300_k_mm2_per_s": 0.398, "by_temperature_w_per_m_k": {"100 K": 0.467, "150 K": 0.672, "200 K": 0.819, "250 K": 0.922, "300 K": 0.994, "400 K": 1.08, "500 K": 1.13, "600 K": 1.16}}, "minimum_thermal_conductivity": {"method": "Cahill and Pohl's formula, for comparison, with the speeds of sound from Voigt's averages of VASP's r²SCAN+rVV10 elastic constants. For those a learned potential proposed how the ions follow a strain.", "known_error": "For about 75 oxides and nitrides, the value at 300 K was a median 1.0 times the measured one, and 0.7 to 1.6 for eight in ten. Such cells' Young's moduli average about a fifth under the measured ones, so the speeds are probably a tenth low.", "longitudinal_and_transverse_speeds_km_per_s": [5.83, 3.06], "at_300_k_w_per_m_k": 1.1, "at_high_temperature_w_per_m_k": 1.2}, "thermodynamics": {"method": "Our harmonic sums over the same r²SCAN+rVV10 modes of our DFT code, at constant volume.", "known_error": "They weren't checked against measurements. They leave out anharmonicity, expansion, the glass transition and the configurational entropy.", "heat_capacity_j_per_g_k": {"100 K": 0.167, "150 K": 0.266, "200 K": 0.342, "250 K": 0.399, "300 K": 0.441, "400 K": 0.494, "500 K": 0.524, "600 K": 0.542}, "vibrational_entropy_at_300_k_j_per_k_and_mole_of_atoms": 18.4, "zero_point_energy_mev_per_atom": 70.8}, "vibrations": {"method": "Our sums over the same harmonic r²SCAN+rVV10 modes and Allen–Feldman diffusivities of our DFT code, with the cells pooled. A participation ratio is 1 where all atoms share a mode's energy equally.", "known_error": "They weren't checked against measurements. In four cells of various glasses, VASP's wavenumbers agreed within about 5 cm⁻¹ (root mean square). So small a cell describes the lowest band poorly, and overstates a localised mode's participation ratio.", "columns": ["per cent of the modes", "their mean diffusivity in mm²/s", "per cent of the conductivity at 300 K", "their mean participation ratio at Γ", "per cent of the infrared intensity at Γ, by the Born charges of every cell"], "by_wavenumber_per_cm": {"0 to 100": [6.2, 0.728, 14.9, 0.25, 0.8], "100 to 200": [17.2, 0.482, 26.7, 0.33, 5.2], "200 to 300": [17.9, 0.401, 21.5, 0.44, 17.9], "300 to 400": [16.3, 0.333, 14.6, 0.44, 27.9], "400 to 500": [14.5, 0.317, 10.7, 0.38, 21.6], "500 to 600": [12.0, 0.279, 6.6, 0.33, 13.0], "600 to 700": [6.7, 0.281, 3.0, 0.27, 4.7], "700 to 800": [5.1, 0.255, 1.7, 0.21, 3.9], "800 to 900": [2.7, 0.112, 0.3, 0.08, 2.2], "900 to 1000": [0.9, 0.041, 0.0, 0.03, 1.5], "1000 to 1100": [0.5, 0.065, 0.0, 0.03, 1.3]}}, "dielectric_response": {"method": "Perturbation theory in r²SCAN+rVV10 by our DFT code, on a shifted 2×2×2 mesh, with the ions' part from the harmonic modes at Γ. One soft mode can dominate that part in a cell, so these are medians over every cell.", "known_error": "These weren't themselves checked against measurements. In 356 oxide cells both constants were a median 2% above those of a method in VASP, whose static constant erred by about 25% against measured oxides. That one was 1.6 to 1.8 times too high for five of nine films with much La or Zr, and only 0.4 to 0.6 of the four highest measured constants, those of Nb₂O₅, SrTa₂O₆, LaLuO₃ and a bismuth borate.", "electronic_dielectric_constant": 4.67, "static_dielectric_constant": 22.9, "mean_born_charges_e": {"O": -2.53, "Si": 3.66, "Ta": 6.01, "Zr": 5.22}}, "run_times": ["r²SCAN+rVV10 relaxation, perturbation theory with a field and Allen–Feldman sums in our DFT code, 6 runs (97 to 101 atoms): 432 to 557 s each on 16 vCPUs (AMD EPYC)."]}